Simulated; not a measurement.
{"formula": "CuF2", "space_group": "P2_1/c", "property": "relaxed structure and ground state", "method": {"name": "vdW-DF3-opt2", "program": "VASP 6.6.1", "in_general": "The crystal is relaxed with density functional theory in VASP, a plane-wave PAW code, using vdW-DF3-opt2, a nonlocal van der Waals functional, with spin. DFT starts from a learned potential's guess (PET-MAD or PET-OMat) where that lies near the starting structure, and from the starting structure too where the guess goes far. A few collinear magnetic orders are tried wherever a moment survives, and the relaxation keeps the starting symmetry unless such an order lowers it. All this is at 0 K, for perfectly ordered crystals, without zero-point energy, spin–orbit coupling or a Hubbard U. VASP gives the energies, forces and stresses, and our own optimiser moves the atoms and the cell, with the stress corrected for the finite cutoff."}, "values": {"volume_Å3_per_atom": 11.73, "density_g_per_cm3": 4.79, "formation_energy_eV_per_atom": -1.614, "band_gap_eV": 0.52, "least_direct_gap_eV": 0.75, "magnetic_order": "antiferromagnetic", "net_spin_moment_μB_per_formula_unit": 0.0, "largest_atomic_spin_moment_μB": 0.61}, "structure": {"cell": {"a": 3.349, "b": 4.571, "c": 5.332, "beta": 120.4}, "sites": [["Cu", "2a", 0, 0, 0], ["F", "4e", 0.2469, 0.2001, 0.7901]], "relaxed_in": "vdW-DF3-opt2", "starting_structure": "a measured one from the Crystallography Open Database", "before_relaxation": {"space_group": "P2_1/c", "cell": {"a": 3.309, "b": 4.569, "c": 5.362, "beta": 121.11}, "sites": [["Cu", "2a", 0, 0, 0], ["F", "4e", 0.2558, 0.2032, 0.7951]]}}, "measured": ["Measured at an unlisted temperature: a = 3.309 Å, b = 4.569 Å, c = 5.362 Å and β = 121.11° (Fischer et al., Journal of Physics and Chemistry of Solids 35, 1683, 1974; COD 1533167). The relaxed volume is 1.4% larger. In the measured cell, the relaxed fractional coordinates put every atom within 0.04 Å of its measured place."], "notes_on_the_results": {"notes": ["Relaxed CuF₂: space group P2_1/c, 6 atoms in the primitive cell, 11.73 Å³ per atom, 4.79 g/cm³", "Neighbours: Cu has 6 F (2 at 1.91, 2 at 1.93 and 2 at 2.36 Å) [CuF₆ octahedron, uneven bonds, angles 78 to 102°]. F has 3 Cu (1 at 1.91, 1 at 1.93 and 1 at 2.36 Å, the nearest two 132° apart). The shortest Cu–Cu distance is 3.35 Å.", "The strongest bonds, judged by their lengths, form a three-dimensional network, which would be layers without the Cu–F bonds of 2.36 Å or more.", "Formation energy: −1.614 eV per atom, from fcc Cu (space group Fm-3m) and F₂ molecules.", "Magnetism: antiferromagnetic, with no net moment. Spins are opposed in all of the Cu–Cu pairs at 3.35 Å and in all at 3.51 Å. The spins form alternating (1 0 −2) layers, 2.5 Å apart. The moments within atomic spheres, whose radii are about 0.4 of each atom's shortest bond and so grow with it, are Cu ±0.61 μB.", "This is the lowest state found from 13 collinear starts. On the structure relaxed from parallel spins, rougher runs with fewer k-points give the states these energies in meV per Cu, by the share of Cu–Cu pairs that are opposed: this order (all at 3.29 Å, all at 3.53 Å and none at 4.57 Å), −18.4; none at 3.29 Å, half at 3.53 Å and all at 4.57 Å, −12.7; half at 3.29 Å, all at 3.53 Å and none at 4.57 Å, −12.1; none at 3.29 Å, half at 3.53 Å and none at 4.57 Å, −11.1; parallel, 0. With each relaxed and with the full k-points, this state lies 37 meV per Cu below parallel spins. The list leaves out further states, from −9.6 up. In the list, the state at 0 is a metal.", "Band gap (vdW-DF3-opt2): 0.52 eV, indirect. The least direct gap is 0.75 eV. That is in the zone of the magnetic cell, which is twice as large as the crystal's primitive cell and folds its bands."]}, "run_times": {"this_calculation": ["VASP, vdW-DF3-opt2 single point, 17 runs: from 26 s (6 atoms, 72 k-points, spin-polarised, light settings) to 2.4 min (12 atoms, 96 k-points, spin-polarised, light settings) on 16 vCPUs, summing to 20 min.", "VASP, vdW-DF3-opt2 single point, 2 runs (24 atoms, spin-polarised, light settings): 2.0 min (48 k-points) and 7.0 min (50 k-points) on 32 vCPUs (AMD EPYC).", "The learned potential PET-OMat, finite-difference Hessian to precondition DFT's relaxation, 4 runs: from 9 s (6 atoms) to 10 s (12 atoms) on 4 vCPUs (AMD EPYC), summing to 37 s.", "VASP, vdW-DF3-opt2 relaxation, 4 runs (spin-polarised): from 4.9 min (12 atoms, 72 k-points, 3 steps) to 7.1 min (12 atoms, 72 k-points, 5 steps) on 16 vCPUs (AMD EPYC), summing to 25 min.", "VASP, vdW-DF3-opt2 single point with band energies (12 atoms, 150 k-points, bands at 362 k-points, spin-polarised): 9.3 min on 16 vCPUs (AMD EPYC).", "Together these used 19 vCPU-hours."]}}